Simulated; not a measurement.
{"formula": "Ba3CaLa2Cu6O13", "space_group": "Cm", "property": "magnetic ground state among collinear orders", "method": {"name": "r²SCAN+U (U = 3 eV on Cu)", "program": "dft", "known_error": "It can choose the wrong order, or give one to a crystal that really has none, and on three antiferromagnets of divalent Cu in our tests, r²SCAN with a U made the strongest coupling 1.3 to 1.9 times the measured one. Its competing phases and elements may have used any of our builds. Put on one zero, their energies agreed within 0.13 meV per atom in nine of ten, but about one magnetic run in fifty ended in another state."}, "notes": ["The moments are spins alone, and a site's is that within a sphere whose radius is about 0.4 of its atom's shortest bond.", "A label such as Cu1 counts that element's sites, in the structure's order.", "In our tests on ten oxides and oxychlorides of divalent Cu, the gap in r²SCAN with a U missed measured ones by 0.4 eV on average, and was from 1.0 too narrow to 0.4 too wide."], "caution": "Some of these results are doubtful; see the notes after them.", "values": {"magnetic_order": "antiferromagnetic", "kind_of_order_is_decided_in_this_method": true, "net_moment_μB_per_formula_unit": 0.0, "site_moments_μB": {"Cu1": [0.6, -0.6], "Cu2": [0.59, -0.59], "Cu3": [0.5, -0.5], "O6": [0.07, -0.07], "O9": [0.08, -0.08]}, "list_of_orders": [{"order": "the ground state's order (spins opposed in all of the Cu3–Cu3 pairs at 3.55 Å, all of the Cu1–Cu2 pairs at 3.64 Å, all of the Cu1–Cu1 pairs at 3.89 Å, all of the Cu2–Cu2 pairs at 3.89 Å and none of the Cu1–Cu3 pairs at 3.90 Å)", "energy_meV_per_magnetic_atom": -136}, {"order": "spins opposed in all of the Cu3–Cu3 pairs at 3.55 Å, all of the Cu1–Cu2 pairs at 3.64 Å, all of the Cu1–Cu1 pairs at 3.89 Å, all of the Cu2–Cu2 pairs at 3.89 Å and all of the Cu1–Cu3 pairs at 3.90 Å", "energy_meV_per_magnetic_atom": -135}, {"order": "spins opposed in all of the Cu3–Cu3 pairs at 3.55 Å, none of the Cu1–Cu2 pairs at 3.64 Å, all of the Cu1–Cu1 pairs at 3.89 Å, all of the Cu2–Cu2 pairs at 3.89 Å and all of the Cu1–Cu3 pairs at 3.90 Å", "energy_meV_per_magnetic_atom": -134}, {"order": "parallel spins", "energy_meV_per_magnetic_atom": 0}]}, "structure": {"cell": {"a": 7.774, "b": 7.891, "c": 12.284, "beta": 107.67}, "sites": [["Ba", "2a", 0, 0, 0], ["Ba", "2a", 0.1951, 0, 0.3779], ["Ba", "2a", 0.5107, 0, 0.0115], ["Ca", "2a", 0.6905, 0, 0.3934], ["La", "2a", 0.3513, 0, 0.6899], ["La", "2a", 0.8506, 0, 0.6877], ["Cu", "4b", 0.025, 0.2505, 0.5326], ["Cu", "4b", 0.175, 0.2496, 0.8432], ["Cu", "4b", 0.3511, 0.2748, 0.2004], ["O", "2a", 0.0284, 0, 0.5476], ["O", "2a", 0.1657, 0, 0.8245], ["O", "2a", 0.5396, 0, 0.5585], ["O", "2a", 0.6666, 0, 0.8269], ["O", "2a", 0.7919, 0, 0.2288], ["O", "4b", 0.27, 0.241, 0.0456], ["O", "4b", 0.2865, 0.2505, 0.5546], ["O", "4b", 0.4159, 0.2506, 0.8244], ["O", "4b", 0.4692, 0.2074, 0.3452]], "relaxed_in": "r²SCAN+U (U = 3 eV on Cu)", "starting_structure": "a calculated one from the Alexandria database"}, "ground_state": {"method": "r²SCAN+U", "program": "dft", "energy_above_hull_meV_per_atom": 30}, "notes_on_the_results": {"notes": ["By their coarse meshes of k-points, the list's energies can be several meV off.", "Another structure of this formula, one from the Materials Project in space group Cm too but with its atoms arranged differently, lies 10 meV per atom below the crystal.", "Spins are opposed in all of the Cu3–Cu3 pairs at 3.55 Å and in all of the Cu1–Cu2 pairs at 3.64 Å. The pairs that O bridges at over 140° are Cu–O–Cu at 3.89 Å (148 to 167°), 2/3 opposed; Cu–O–Cu at 3.95 Å (162 to 170°), all opposed; and Cu–O–Cu at 4.18 Å (170°), all parallel.", "This is the lowest state found from 55 collinear starts. The list's distances and energies, per Cu, are from rougher runs with fewer k-points, on one structure close to the final one. With the two compared states relaxed and with the full k-points, this state lies 122 meV per Cu below parallel spins. The list leaves out further states, from −134 up. In the list, the state at 0 is a metal.", "The electrons with a U may settle in several states, and this is the lowest that a search found in this cell."]}}